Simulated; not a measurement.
{"formula": "Ba2CrWO6", "space_group": "I4/mmm", "property": "electronic permittivity and Born charges", "method": {"name": "HSE06 perturbation theory, with the ions held, on the structure from r²SCAN+U (U = 1 eV on Cr and 3 eV on W), in its magnetic order and averaged over that order's domains", "program": "dft", "known_error": "In our tests of HSE06 on 15 magnetic insulators, beside four in which it gave no value or didn't finish, the electronic permittivity was typically 6% from the measured one, and no crystal's mean error was much over 10%, except in two compounds of Eu, whose values were 20 and 51% too high."}, "notes": ["The indices and the reflectance, at normal incidence, hold well below the gap and above the vibrations, and the polarisability is by Clausius and Mossotti's relation. A single permittivity is a mean over directions, and the single index and the reflectance follow from the mean electronic permittivity. The principal indices are listed lowest first, and the birefringence is their spread.", "Tensors have x along a and y in the plane of a and b, and a Born tensor is that of the atom at its site's listed position, with a row for each direction of the field. An element's sites are numbered in the structure's order.", "The structure's stability wasn't tested in HSE06.", "The values leave out spin–orbit coupling.", "The remaining notes are on the crystal's structure and ground state.", "In our tests on oxides, the gap in r²SCAN with a U missed measured ones by 0.5 eV on average, and was about as often too wide as too narrow.", "r²SCAN+U can choose the wrong magnetic order, or give one to a crystal that really has none."], "caution": "Some of these results are doubtful; see the notes after them.", "values": {"electronic_permittivity": 4.81, "refractive_index": 2.19, "principal_refractive_indices": [2.127, 2.227, 2.227], "birefringence": 0.101, "reflectance_below_the_gap": 0.14, "electronic_polarisability_Å3_per_formula_unit": 18.5, "electronic_permittivity_tensor": [[4.96, 0, 0], [0, 4.96, 0], [0, 0, 4.52]], "born_charges_e": [{"site": "Ba", "mean": 2.84, "tensor": [[2.8, 0, 0], [0, 2.8, 0], [0, 0, 2.91]]}, {"site": "Cr", "mean": 2.5, "tensor": [[2.64, 0, 0], [0, 2.64, 0], [0, 0, 2.21]]}, {"site": "W", "mean": 7.68, "tensor": [[7.93, 0, 0], [0, 7.93, 0], [0, 0, 7.18]]}, {"site": "O1", "mean": -2.74, "tensor": [[-2.01, 0, 0], [0, -2.01, 0], [0, 0, -4.2]]}, {"site": "O2", "mean": -2.59, "tensor": [[-3.04, -1.39, 0], [-1.39, -3.04, 0], [0, 0, -1.7]]}]}, "structure": {"cell": {"a": 5.611, "c": 8.773}, "sites": [["Ba", "4d", 0, 0.5, 0.25], ["Cr", "2a", 0, 0, 0], ["W", "2b", 0, 0, 0.5], ["O", "4e", 0, 0, 0.2809], ["O", "8h", 0.2566, 0.2566, 0]], "relaxed_in": "r²SCAN+U (U = 1 eV on Cr and 3 eV on W)", "starting_structure": "a calculated one from the Alexandria database"}, "ground_state": {"method": "r²SCAN+U", "program": "dft", "energy_above_hull_meV_per_atom": 55, "magnetic_order": "antiferromagnetic"}, "notes_on_the_results": {"notes": ["Where the gap without exact exchange is narrow or closed, as it is here, HSE06's electronic permittivity can be far off.", "The remaining notes are on the crystal's structure and ground state.", "The lowest calculated mixture of competing phases rests on the fitted energy of W, with which that metal's compounds are usually off by 0.1 eV for each of its atoms, and seldom by over 0.3. Alloys and other metal-rich compounds of W are left out in r²SCAN+U, and one of them might lower the mixture."]}, "run_times": {"this_property": ["HSE06 single point (20 atoms, 32 k-points, spin-polarised): 4.9 min on 16 vCPUs (Intel Xeon).", "HSE06 DFPT permittivity and Born charges with their ground state (20 atoms, 32 k-points, further k-points of its own for the field's response, spin-polarised): 6.8 min on 32 vCPUs (Intel Xeon).", "Together these used 4.9 vCPU-hours."]}}